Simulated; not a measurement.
{"formula": "Nb2MnRu", "space_group": "P4/mmm", "property": "plasma frequency and Fermi velocity", "method": {"name": "r²SCAN", "program": "The DFT code and BoltzTraP2 26.3.1", "known_error": "In our tests on 28 metals, its plasma frequencies missed the measured ones by 13% in the median and were mostly too high, most of all in the magnets Fe and FeSn, at 1.7 and 2.6 times the measured."}, "notes": ["BoltzTraP2 interpolated the bands from 312 irreducible k-points. The sums over the Fermi surface are at 300 K, without spin–orbit coupling. The plasma frequency is Drude's, unscreened. All electrons are taken to have one mean free path λ, which isn't calculated. Correlations that make electrons heavier are left out."], "values": {"plasma_frequency_eV": 4.41, "rms_fermi_velocity_1e5_m_per_s": 4.47, "resistivity_times_mean_free_path_1e-16_ohm_m2": 12.5, "lowest_plasma_frequency_eV": 3.59, "highest_plasma_frequency_eV": 4.77, "resistivity_times_mean_free_path_along_best_axis_1e-16_ohm_m2": 10.9, "resistivity_times_mean_free_path_along_worst_axis_1e-16_ohm_m2": 17.7}, "structure": {"cell": {"a": 3.093, "c": 6.259}, "sites": [["Nb", "2g", 0, 0, 0.2373], ["Mn", "1c", 0.5, 0.5, 0], ["Ru", "1d", 0.5, 0.5, 0.5]], "relaxed_in": "r²SCAN", "starting_structure": "a calculated one from the Alexandria database"}, "ground_state": {"method": "r²SCAN", "program": "dft", "energy_above_hull_meV_per_atom": 88, "magnetic_order": "none"}, "notes_on_the_results": {"notes": ["The plasma frequency is 4.77 eV in the ab plane and 3.59 along c, with a root mean square of 4.41. On their own k-mesh, these sums have 0.56 states per eV and atom at the Fermi level.", "The resistivity times λ is 10.9 × 10⁻¹⁶ Ω m² in the ab plane and 17.7 along c, with a harmonic mean of 12.5."]}, "run_times": {"this_property": ["r²SCAN single point with band energies, 3 runs (4 atoms, 810 k-points): from 7 s (bands at 126 k-points) to 11 s (bands at 320 k-points) on 4 vCPUs (Intel Xeon), summing to 29 s.", "BoltzTraP2, band interpolation and Boltzmann transport, 2 runs (4 atoms, 6 bands): 7 s (126 irreducible k-points) and 9 s (312 irreducible k-points) on 4 vCPUs (AMD EPYC).", "Together these used 3.0 vCPU-minutes."]}}